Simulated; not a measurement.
{"formula": "K3Na2LiTeO6", "space_group": "Cc", "property": "piezoelectric response", "method": {"name": "r²SCAN, from the Berry phases and stresses of strained cells, the Born charges and the vibrations at Γ, at 0 K", "program": "dft", "known_error": "In our tests of r²SCAN on three crystals like wurtzite, d₃₃ was 2 to 20% from the measured one, and a soft crystal's coefficients, or those whose electrons' and atoms' parts largely cancel, can be much further off."}, "notes": ["The coefficients are the independent ones of one domain, in Voigt's notation, with x along a and y in the plane of a and b. e is for a held strain, and d for a free crystal. Both change sign in the inverted crystal.", "The values leave out spin–orbit coupling.", "The remaining notes are on the crystal's structure and ground state.", "The gap in r²SCAN is typically 20 to 30% too narrow, by our tests."], "caution": "Some of these results are doubtful; see the notes after them.", "structure": {"cell": {"a": 9.238, "b": 11.909, "c": 6.761, "beta": 93.7}, "sites": [["K", "4a", 0, 0.0167, 0], ["K", "4a", 0.1476, 0.4598, 0.5343], ["K", "4a", 0.3294, 0.0485, 0.3464], ["Na", "4a", 0.0476, 0.2709, 0.8826], ["Na", "4a", 0.2443, 0.2854, 0.1854], ["Li", "4a", 0.1368, 0.2196, 0.5323], ["Te", "4a", 0.3892, 0.2426, 0.781], ["O", "4a", 0.0025, 0.3799, 0.1805], ["O", "4a", 0.0637, 0.1627, 0.2823], ["O", "4a", 0.2136, 0.1473, 0.7699], ["O", "4a", 0.2771, 0.3673, 0.878], ["O", "4a", 0.3323, 0.2874, 0.507], ["O", "4a", 0.4469, 0.1996, 0.0552]], "relaxed_in": "r²SCAN", "starting_structure": "a measured one from the Crystallography Open Database"}, "values": {"largest_longitudinal_e_C_per_m2": 0.73, "largest_longitudinal_d_pC_per_N": 8.5, "largest_shear_d_pC_per_N": 12.3, "size_of_hydrostatic_d_pC_per_N": 3.5, "largest_longitudinal_g_mV_m_per_N": 69.8, "largest_thickness_coupling_k2_percent": null, "largest_shear_thickness_coupling_k2_percent": null, "largest_clamped_film_e31f_C_per_m2": 0.53, "largest_harvesting_figure_GPa": null, "e_C_per_m2": {"e11": -0.26, "e12": -0.08, "e13": -0.03, "e15": 0.05, "e24": -0.07, "e26": -0.18, "e31": 0.15, "e32": -0.33, "e33": 0.7, "e35": -0.15}, "d_pC_per_N": {"d11": -2.8, "d12": -0.3, "d13": 1.1, "d15": 1.2, "d24": -4.5, "d26": -7.0, "d31": -1.1, "d32": -4.5, "d33": 8.5, "d35": -2.8}, "elastic_constants_GPa": {"C11": 110, "C12": 26.4, "C13": 48.0, "C22": 122, "C23": 30.3, "C33": 106, "C44": 18.4, "C55": 53.6, "C66": 27.0, "C15": 6.1, "C25": 0.0, "C35": 1.4, "C46": -1.3}}, "ground_state": {"method": "r²SCAN", "program": "dft", "energy_above_hull_meV_per_atom": 0, "magnetic_order": "none"}, "notes_on_the_results": {"notes": ["The longitudinal e is largest in size along (x, y, z) = (−0.20, 0.00, 0.98), at +0.73 C/m². Of that, −0.01 comes from the electrons with the atoms held, and +0.74 from the atoms' shifts, to which the vibration at 38 cm⁻¹ (88% K, by kinetic energy) gives +0.56.", "The coupling k² of a plate's longitudinal thickness vibration is too unsure to count as a result, since a strain or a vibration is so soft that a small error in its stiffness would change it by more than a quarter. A shear thickness vibration's k² is too unsure to count as a result, since a small error in the forces would change it by more than a quarter.", "In a film that its substrate holds in the plane, the transverse coefficient e₃₁,f, which is the charge on its faces for a stretch in the plane, is up to 0.53 C/m² in size, with the film's normal along (x, y, z) = (0.05, 0.00, 1.00). With that normal, e₃₁,f is −0.53 C/m² for a stretch along (x, y, z) = (0.00, 1.00, 0.00), against −0.15 for one across that. Of the −0.53, +0.02 comes from the electrons with the atoms held, and −0.55 from the atoms' shifts, to which the vibration at 38 cm⁻¹ (88% K, by kinetic energy) gives −0.38. Its square over the permittivity is too unsure to count as a result, since a small error in the forces would change that by more than a quarter.", "In size, the largest longitudinal d is 8.5 pC/N, along c, which is (x, y, z) = (−0.06, 0.00, 1.00). The largest voltage coefficient g of a plate with electrodes on its faces, which is d over the free crystal's permittivity, both along its normal, is 69.8 mV m/N, along c, which is (x, y, z) = (−0.06, 0.00, 1.00). The largest shear coefficient of any cut is 12.3 pC/N in size, with the field along (x, y, z) = (0.25, 0.51, 0.82), and the shear in a plane that contains the field. The hydrostatic coefficient, which is the polarisation that an equal pressure on all sides gives, is 3.5 pC/N in size.", "Those oversensitive figures came out as follows: the longitudinal k² 4.2%, the shear k² 5.0% and e₃₁,f²/ε 2.4 GPa."]}, "run_times": {"this_property": ["r²SCAN DFPT Γ-point phonons, permittivity and Born charges with their ground state (26 atoms, 24 k-points, further k-points of its own for the field's response): 70 s on 16 vCPUs (AMD EPYC).", "r²SCAN single point with Berry-phase polarisation, 9 runs (26 atoms, 4×4×4 k-mesh): 9 to 22 s each on 16 vCPUs, summing to 2.4 min.", "Together these used 56 vCPU-minutes."]}}